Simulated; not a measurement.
{"formula": "Ca2NiRhSn4", "space_group": "Amm2", "property": "optical response and colour of a metal", "method": {"name": "r²SCAN", "program": "dft", "known_error": "In our tests on 21 metals, its reflectance near 633 nm missed the measured one by 4 percentage points in the median, but by 19 to 28 in copper, TiN and AuAl₂, and in an earlier test by 38 in VN."}, "notes": ["The spectrum is that of independent particles, without local fields or spin–orbit coupling. The free electrons' damping isn't calculated, but taken as 0.1 eV. The transitions between bands are smeared by 0.1 eV, and their lifetimes, which would smooth peaks and dips, are left out.", "A reflectance is a flat surface's at normal incidence, and the colour is that of its mirror reflection in daylight. They and ε are means over polarisations. The film is free-standing and has that mean ε, and the sunlight is AM1.5G. The sphere is far smaller than the wavelength, and a value for a range is a mean over photon energy.", "The lowest plasmon is taken as the first energy at which ε₁ rises through zero with an ε₂ under 2, or under 5 if that zero is sharp. The strongest peak of energy loss can lie far higher. Over 8 eV ε₁ often grazes zero, so the plasmon can be many eV wide, and another zero could have counted. Its energy hasn't been tested against measurement."], "structure": {"cell": {"a": 7.414, "b": 4.296, "c": 11.02}, "sites": [["Ca", "2a", 0, 0, 0], ["Ca", "2b", 0.5, 0, 0.1267], ["Ni", "2a", 0, 0, 0.2733], ["Rh", "2b", 0.5, 0, 0.8525], ["Sn", "4c", 0.1988, 0, 0.7095], ["Sn", "4c", 0.2924, 0, 0.4138]], "relaxed_in": "r²SCAN", "starting_structure": "a calculated one from the Open Quantum Materials Database"}, "values": {"unscreened_plasma_energy_of_free_electrons_eV": 4.32, "least_unscreened_plasma_energy_over_polarisations_eV": 3.82, "polarisation_of_plasmon_and_onset": "along a", "lowest_plasmon_eV": 13.51, "interband_onset_eV": null, "reflectance_percent": {"450 nm": 48, "550 nm": 47, "633 nm": 48, "650 nm": 48}, "permittivity_at_633_nm": {"ε1": 1.6, "ε2": 15}, "interband_ε2": {"0.5 eV": 42, "0.75 eV": 23, "1 eV": 24, "1.25 eV": 22, "1.5 eV": 17, "2 eV": 15, "3 eV": 14, "5 eV": 8.0}, "colour_CIELAB": {"L*": 74, "a*": 1, "b*": 0, "C*": 1}, "sunlight_absorbed_by_an_opaque_piece_percent": 46, "daylight_through_a_10_nm_film_percent": 30, "width_of_hyperbolic_range_eV": 0.0, "absorption_of_a_small_sphere_in_water_um2_per_um3": {"400 to 700 nm": 16, "700 to 1350 nm": 7.3}, "mean_interband_ε2_from_800_to_2500_nm": 24}, "ground_state": {"method": "r²SCAN", "program": "dft", "energy_above_hull_meV_per_atom": 3, "magnetic_order": "none"}, "notes_on_the_results": {"notes": ["The free electrons' plasma energy is 4.32 eV (4.7 along a, 4.4 along b and 3.8 along c). The plasmon is given for light polarised along a, where the crystal conducts best. That polarisation's ε₁ first rises through zero at 1.59 eV, but with an ε₂ of 14 that is too damped to count as a plasmon. The lowest zero that is sharp, or has little loss, is the plasmon at 13.51 eV.", "For light polarised along a, the ε₂ of the transitions between bands is already over 1 at 0.3 eV, the lowest energy that is looked at, so no onset is given. A clear window, in which it stays under 1 just above the plasmon, is looked for only where the plasmon lies under 5 eV.", "At 633 nm, by axis, ε is 4.4 + 15i along a, 4.6 + 13i along b and −4.0 + 17i along c. Depending on the polarisation, it reflects 45% along a, 42% along b and 56% along c, a contrast of 15 points by the unrounded values.", "The absorption of a small sphere of it in water has no strong, clear peak between 0.5 and 5 eV, but rises to 65 μm² per μm³ by 5 eV. The sphere's plasmon needs ε₁ near −3.5 and a small ε₂.", "From 1.42 eV to 4.19 eV, ε₁ is negative for one polarisation and positive for another, and that is the widest of several such stretches. But to count as hyperbolic it has to be larger in size than ε₂ in both, and no such range is 0.05 eV wide. Within that stretch it comes nearest at 1.88 eV, where ε is 3.7 + 14i along a, 3.5 + 13i along b and −4.6 + 19i along c."]}, "run_times": {"this_property": ["r²SCAN single point with independent-particle optics (8 atoms, 320 k-points, 80-point k-mesh for the optics, 127 bands, k·p interpolation between the k-points): 1.8 min on 4 vCPUs (AMD EPYC)."]}}